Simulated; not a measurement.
{"formula": "AgCuHgGeTe4", "space_group": "I-4", "property": "surface energy and work function", "of": {"face": "(0 0 1)", "terminations": ["2 Te, with AgCu at 1.42 Å beneath it as cut", "HgGe, with 2 Te at 1.59 Å beneath it as cut"]}, "method": {"name": "r²SCAN+rVV10 on a slab", "program": "dft", "known_error": "In our r²SCAN tests, work functions were 0.2 eV too low on average and up to 0.7 (37 faces of 16 crystals), and five elements' mean surface energies within 21% of measurement; compounds' are untested."}, "notes": ["The surface stress is rough: in our test on one face of a metal, it went from 0.8 to 1.9 N/m with the mesh and the thickness.", "The cut breaks 5.1 Ge–Te (2.63 Å) and 5.1 Hg–Te (2.85 Å) bonds per nm², for the two new faces together.", "The slab's two sides differ, so its energy and stress are their means, and any pair of numbers is in the order of the terminations.", "The slab is bare and stoichiometric. A learned potential (PET-OMat) chose its cut and starting positions, from which r²SCAN+rVV10 relaxed it, with its middle held. A reconstruction may have been missed, and no other thickness was tried.", "The values leave out spin–orbit coupling.", "The remaining notes are on the crystal's structure and ground state.", "r²SCAN+rVV10 puts Cu's and Ag's filled d levels too high, so such a compound's gap is typically 0.6 to 1.1 eV too narrow, and can close."], "caution": "Some of these results are doubtful; see the notes after them.", "values": {"mean_surface_energy_J_per_m2": 0.64, "work_function_eV": [5.24, 4.78], "mean_tensile_surface_stress_averaged_over_directions_N_per_m": 0.6, "outer_atoms_move_out_from_slab_middle_A": [{"Te": -0.13}, {"Hg": -0.57, "Ge": 0.11}]}, "structure": {"cell": {"a": 6.292, "c": 12.058}, "sites": [["Ag", "2a", 0, 0, 0], ["Cu", "2b", 0, 0, 0.5], ["Hg", "2c", 0, 0.5, 0.25], ["Ge", "2d", 0, 0.5, 0.75], ["Te", "8g", 0.2211, 0.2521, 0.6177]], "relaxed_in": "r²SCAN+rVV10", "starting_structure": "a calculated one from the Open Quantum Materials Database", "slab": {"atoms": 24, "thickness_A": 18.1, "surface_cell": {"a": 6.29, "b": 6.29, "gamma": 90.0}}}, "ground_state": {"method": "r²SCAN+rVV10", "program": "dft", "energy_above_hull_meV_per_atom": 8, "magnetic_order": "none"}, "notes_on_the_results": {"notes": ["Relaxing forms new Hg–Ge bonds of 2.66 Å.", "It moves Hg atoms by up to 1.5 Å, so the values are of a face that has rearranged, and may no longer end as it was cut.", "Another cut of this face gives 0.52 J/m², as the mean of its two sides.", "Another cut of this face gives 0.55 J/m², as the mean of its two sides."]}, "run_times": {"this_property": ["The learned potential PET-OMat, first guess at the structure, which DFT may not use (8 atoms): 9 s on 4 vCPUs (AMD EPYC).", "The learned potential PET-OMat, screening and relaxations of candidate slabs, 3 runs (at most 112 atoms): from 64 s (1 face) to 5.7 min (14 faces) on 16 vCPUs, summing to 8.6 min.", "r²SCAN+rVV10 relaxation in a fixed cell, 7 runs (cell with vacuum): from 86 s (24 atoms, 25 k-points, 5 steps) to 9.6 min (48 atoms, 18 k-points, 19 steps) on 16 vCPUs, summing to 32 min.", "r²SCAN+rVV10 single point, 11 runs: from 59 s (8 atoms, 891 k-points) to 3.8 min (48 atoms, 45 k-points, cell with vacuum) on 16 vCPUs, summing to 24 min.", "r²SCAN+rVV10 single point (8 atoms, 864 k-points): 2.7 min on 4 vCPUs (AMD EPYC 9R45).", "r²SCAN+rVV10 single point with band energies, 4 runs (cell with vacuum): from 2.6 min (24 atoms, 72 k-points, bands at 20 k-points) to 5.4 min (48 atoms, 40 k-points, bands at 17 k-points) on 16 vCPUs (AMD EPYC), summing to 18 min.", "Together these used 22 vCPU-hours.", "These runs were for 7 cuts of its faces together."]}}